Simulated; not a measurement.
{"formula": "Ag8In", "space_group": "I4/mmm", "property": "surface energy and work function", "of": {"face": "(1 0 0)", "terminations": ["Ag2In, with 3 Ag at 1.47 Å beneath it as cut", "3 Ag, with 3 Ag at 1.46 Å beneath it as cut"]}, "method": {"name": "r²SCAN on a slab", "program": "dft", "known_error": "In our r²SCAN tests, work functions were 0.2 eV too low on average and up to 0.7 (37 faces of 16 crystals), and five elements' mean surface energies within 21% of measurement; compounds' are untested."}, "notes": ["The surface stress is rough: in our test on one face of a metal, it went from 0.8 to 1.9 N/m with the mesh and the thickness.", "The cut breaks 35.8 Ag–Ag (2.90 to 2.97 Å) and 13.8 Ag–In (2.94 to 2.95 Å) bonds per nm², for the two new faces together.", "The slab's two sides differ, so its energy and stress are their means, and any pair of numbers is in the order of the terminations.", "The slab is bare and stoichiometric. A learned potential (PET-OMat) chose its cut and starting positions, from which r²SCAN relaxed it, with its middle held. A reconstruction may have been missed, and no other thickness was tried."], "structure": {"cell": {"a": 8.807, "c": 4.121}, "sites": [["Ag", "8h", 0.3313, 0.3313, 0], ["Ag", "8i", 0.3354, 0, 0], ["In", "2a", 0, 0, 0]], "relaxed_in": "r²SCAN", "starting_structure": "a calculated one from the Alexandria database", "slab": {"atoms": 27, "thickness_A": 13.2, "surface_cell": {"a": 4.12, "b": 8.81, "gamma": 90.0}}}, "values": {"mean_surface_energy_J_per_m2": 1.02, "work_function_eV": [4.17, 4.14], "mean_tensile_surface_stress_averaged_over_directions_N_per_m": 1.0, "outer_atoms_move_out_from_slab_middle_A": [{"Ag": -0.12, "In": 0.08}, {"Ag": -0.12}]}, "ground_state": {"method": "r²SCAN", "program": "dft", "energy_above_hull_meV_per_atom": 8, "magnetic_order": "none"}, "notes_on_the_results": {"notes": ["Another cut of this face gives 1.03 J/m²."]}, "run_times": {"this_property": ["The learned potential PET-OMat, first guess at the structure, which DFT may not use (9 atoms): 10 s on 4 vCPUs (AMD EPYC).", "The learned potential PET-OMat, screening and relaxations of candidate slabs, 3 runs (at most 112 atoms): from 49 s (1 face) to 3.4 min (12 faces) on 16 vCPUs (AMD EPYC), summing to 5.5 min.", "r²SCAN relaxation in a fixed cell, 4 runs (cell with vacuum): from 3.8 min (45 atoms, 25 k-points, 3 steps) to 9.6 min (54 atoms, 25 k-points, 3 steps) on 16 vCPUs, summing to 28 min.", "r²SCAN single point, 8 runs: from 28 s (9 atoms, 1,372 k-points) to 6.4 min (54 atoms, 49 k-points, cell with vacuum) on 16 vCPUs, summing to 21 min.", "Together these used 14 vCPU-hours.", "These runs were for 4 cuts of its faces together."]}}